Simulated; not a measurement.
{"formula": "PtCuZn2", "space_group": "P4/mmm", "property": "plasma frequency and Fermi velocity", "method": {"name": "r²SCAN", "program": "The DFT code and BoltzTraP2 26.3.1", "known_error": "In our tests on 28 metals, its plasma frequencies missed the measured ones by 13% in the median and were mostly too high, most of all in the magnets Fe and FeSn, at 1.7 and 2.6 times the measured."}, "notes": ["BoltzTraP2 interpolated the bands from 2197 irreducible k-points. The sums over the Fermi surface are at 300 K, without spin–orbit coupling. The plasma frequency is Drude's, unscreened. All electrons are taken to have one mean free path λ, which isn't calculated. Correlations that make electrons heavier are left out."], "caution": "The crystal's structure or ground state is in some doubt; see the notes after the results.", "structure": {"cell": {"a": 3.835, "c": 3.644}, "sites": [["Pt", "1a", 0, 0, 0], ["Cu", "1c", 0.5, 0.5, 0], ["Zn", "2e", 0, 0.5, 0.5]], "relaxed_in": "r²SCAN", "starting_structure": "a calculated one from the Open Quantum Materials Database"}, "values": {"plasma_frequency_eV": 7.83, "rms_fermi_velocity_1e5_m_per_s": 9.65, "resistivity_times_mean_free_path_1e-16_ohm_m2": 8.31, "lowest_plasma_frequency_eV": 7.37, "highest_plasma_frequency_eV": 8.66, "resistivity_times_mean_free_path_along_best_axis_1e-16_ohm_m2": 7.53, "resistivity_times_mean_free_path_along_worst_axis_1e-16_ohm_m2": 8.76}, "ground_state": {"method": "r²SCAN", "program": "dft", "energy_above_hull_meV_per_atom": 14, "magnetic_order": "none"}, "notes_on_the_results": {"notes": ["The plasma frequency is 7.37 eV in the ab plane and 8.66 along c, with a root mean square of 7.83. On their own k-mesh, these sums have 0.34 states per eV and atom at the Fermi level.", "The resistivity times λ is 8.76 × 10⁻¹⁶ Ω m² in the ab plane and 7.53 along c, with a harmonic mean of 8.31.", "The remaining notes are on the crystal's structure and ground state.", "The crystal lies 14 meV per atom above another structure of this formula, one from Alexandria in space group I4/mmm."]}, "run_times": {"this_property": ["r²SCAN single point with band energies, 6 runs (4 atoms, 800 k-points): from 8 s (bands at 135 k-points) to 19 s (bands at 320 k-points) on 4 vCPUs, summing to 85 s.", "r²SCAN single point with band energies (4 atoms, 800 k-points, bands at 2,197 k-points): 9 s on 16 vCPUs (AMD EPYC).", "BoltzTraP2, band interpolation and Boltzmann transport, 4 runs (4 atoms, 3 bands): from 9 s (135 irreducible k-points) to 33 s (2,197 irreducible k-points) on 4 vCPUs (Intel Xeon), summing to 62 s.", "Together these used 12 vCPU-minutes."]}}